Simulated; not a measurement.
{"formula": "Sr2MnTeO6", "space_group": "P2_1/c", "property": "effective masses", "method": {"name": "r²SCAN+U without spin–orbit coupling or phonons, as the bare bands' conductivity masses, averaged over each edge's carriers at 300 K", "program": "The DFT code and BoltzTraP2 26.3.1", "known_error": "We have no test on magnets, whose masses depend strongly on the functional and the U."}, "notes": ["A carrier's mass is the harmonic mean over directions.", "The distance to the next band is the least at one k-point, among the states within 0.1 eV of the edge.", "The moments are held in their order, which a real crystal may have lost at 300 K. Another order, even of nearly the same energy, can halve or double a heavy mass.", "Values are capped at 50 mₑ. A heavier mass is only rough, and the interpolation's noise can make it far too light.", "These masses can depend strongly on the U, and with the same U two codes differed by a quarter in one of our tests. Real carriers in such a crystal may hop as small polarons, which are left out.", "The remaining notes are on the crystal's structure and ground state.", "In our tests on oxides of divalent Mn or Ni, the gap in r²SCAN with a U was mostly too narrow, by up to 1.8 eV.", "r²SCAN+U can choose the wrong magnetic order, or give one to a crystal that really has none."], "values": {"electron_mass_mₑ": 0.47, "electron_masses_by_direction_mₑ": {"along b": 0.44, "at 8° from the normal to the ab plane": 0.46, "at 8° from a": 0.5}, "electron_density_of_states_mass_mₑ": 0.46, "effective_density_of_conduction_states_at_300_K_per_cm3": 7.8e+18, "conduction_bottom_at": "Γ", "distance_to_the_next_conduction_band_of_its_spin_eV": 1.47, "hole_mass_mₑ": 1.0, "hole_masses_by_direction_mₑ": {"along b": 0.64, "along a": 0.74, "normal to the ab plane": "over 50"}, "hole_density_of_states_mass_mₑ": 2.3, "effective_density_of_valence_states_at_300_K_per_cm3": 9e+19, "valence_top_at": "Γ", "distance_to_the_next_valence_band_of_its_spin_eV": 0.62}, "structure": {"cell": {"a": 5.704, "b": 5.691, "c": 9.842, "beta": 125.31}, "sites": [["Sr", "4e", 0.2541, 0.0224, 0.75], ["Mn", "2a", 0, 0, 0], ["Te", "2d", 0.5, 0, 0.5], ["O", "4e", 0.2035, 0.0099, 0.2633], ["O", "4e", 0.2678, 0.71, 0.0309], ["O", "4e", 0.3247, 0.2347, 0.0319]], "relaxed_in": "r²SCAN+U (U = 1.7 eV on Mn)", "starting_structure": "a calculated one from the Materials Project"}, "ground_state": {"method": "r²SCAN+U", "program": "dft", "energy_above_hull_meV_per_atom": 0, "magnetic_order": "antiferromagnetic"}, "notes_on_the_results": {"notes": ["Holes, whose edge lies at Γ: 0.64 mₑ along b, 0.74 along a and over 66000 normal to the ab plane, with a harmonic mean of 1.03. Their density-of-states mass, with all bands and valleys, is 2.35 mₑ. At the edge's own wavevector, the next band of its spin lies 0.75 eV lower. Among the states within 0.1 eV of the edge, that vertical distance falls to about 0.62 eV."]}, "run_times": {"this_property": ["r²SCAN+U single point with band energies, 6 runs (20 atoms, 150 k-points, spin-polarised): from 21 s (bands at 1 k-point) to 61 s (bands at 320 k-points) on 16 vCPUs (AMD EPYC), summing to 4.2 min.", "BoltzTraP2, band interpolation and Boltzmann transport (20 atoms, 4 bands, 623 irreducible k-points): 7 s on 4 vCPUs (AMD EPYC).", "Together these used 68 vCPU-minutes."]}}